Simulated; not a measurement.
{"material": "amorphous B₅₈Si₂₅H₉C₈ at 1.872 g/cm³", "nominal_atomic_percent": {"B": 58.0, "C": 8.0, "H": 9.0, "Si": 25.0}, "how_its_cells_were_made": "Learned potentials (NEPs) cooled 6 melts of about 106 atoms (starting temperature 2300 to 2800 K) at 4.9 to 6.2 K/ps, at the stated density. Of several coolings of each, the amorphous one of lowest energy was annealed by the learned potential PET-MAD. The amorphous ones were 6 from NEP89. VASP, in r²SCAN+rVV10 without spin, then relaxed each glass's atoms at 0 K. Springs hindered gas molecules from forming while it was hot. The density is an input. So fast a quench leaves far more dangling bonds than a real film has, and the composition may really crystallise or unmix.", "cell": "Number 1 of 6. One cell's values scatter about the glass's.", "atoms_in_the_cell": {"B": 62, "C": 8, "H": 10, "Si": 27}, "structure": {"method": "A learned potential's quench, last relaxed in r²SCAN+rVV10 by our DFT code.", "cubic_cell_side_angstrom": 11.083, "positions_angstrom": {"B": [[6.83, 1.88, 4.57], [7.23, 2.63, 0.54], [8.06, 7.37, 6.59], [1.78, 5.21, 0.51], [8.66, 2.73, 10.49], [3.87, 2.81, 8.4], [1.9, 7.41, 2.39], [2.04, 4.39, 6.89], [3.72, 0.21, 6.25], [1.46, 5.26, 8.41], [3.55, 6.77, 2.87], [0.45, 4.01, 9.21], [8.68, 1.72, 1.02], [3.38, 7.54, 1.29], [1.78, 6.97, 0.63], [6.64, 0.81, 9.35], [2.07, 5.77, 3.2], [6.61, 10.87, 10.84], [9.63, 2.12, 3.92], [3.15, 5.5, 7.76], [4.43, 6.14, 1.45], [10.89, 8.52, 7.48], [7.03, 2.58, 9.79], [8.13, 5.51, 4.4], [7.06, 0.91, 1.13], [0.93, 5.97, 1.86], [6.58, 6.37, 6.67], [9.48, 3.22, 5.51], [7.73, 6.33, 7.96], [4.01, 1.7, 2.74], [11.02, 1.57, 0.27], [9.07, 6.51, 5.37], [3.82, 0.27, 4.58], [3.74, 3.89, 6.92], [1.39, 1.81, 5.21], [6.04, 1.5, 10.89], [9.14, 5.91, 7.05], [2.84, 1.67, 1.49], [3.43, 6.3, 0.02], [9.62, 1.23, 10.52], [2.47, 2.72, 7.31], [3.38, 5.42, 9.6], [2.26, 0.28, 5.22], [7.56, 4.85, 7.11], [6.89, 3.76, 1.81], [3.58, 3.69, 9.9], [8.47, 1.76, 5.1], [8.77, 4.72, 5.75], [4.47, 4.47, 8.57], [10.97, 2.64, 4.79], [10.2, 0.96, 5.2], [7.27, 6.81, 5.08], [6.94, 5.01, 5.5], [9.25, 1.75, 6.64], [2.51, 1.35, 6.42], [1.87, 4.48, 10.09], [5.96, 3.72, 4.92], [3.51, 4.99, 2.43], [0.67, 7.71, 6.28], [6.32, 3.15, 3.31], [0.74, 3.25, 7.66], [10.78, 2.47, 6.49]], "C": [[10.94, 2.26, 1.64], [1.35, 2.97, 4.2], [4.47, 0.23, 3.21], [1.96, 4.63, 1.95], [4.49, 3.44, 5.57], [0.33, 9.15, 6.3], [5.82, 9.49, 0.02], [9.7, 2.08, 2.26]], "H": [[5.45, 6.65, 6.91], [1.29, 7.01, 5.54], [3.35, 6.53, 7.19], [8.24, 8.53, 6.78], [10.03, 7.03, 4.89], [4.12, 10.43, 7.01], [4.13, 7.19, 3.83], [6.31, 8.98, 0.86], [6.7, 7.6, 4.4], [5.96, 8.82, 10.24]], "Si": [[9.84, 4.36, 10.28], [6.47, 5.84, 1.48], [8.57, 1.39, 8.73], [0.6, 8.39, 10.85], [3.99, 9.29, 0.46], [8.64, 10.78, 0.26], [8.72, 6.4, 9.69], [2.98, 10.73, 2.07], [8.44, 4.72, 2.68], [6.23, 0.88, 2.95], [10.0, 8.34, 9.26], [1.81, 4.59, 4.88], [9.98, 9.13, 1.41], [10.15, 5.4, 1.31], [10.96, 6.47, 7.87], [1.92, 2.53, 9.3], [0.97, 9.28, 2.89], [8.53, 7.09, 1.02], [4.29, 3.54, 3.65], [1.45, 2.87, 2.35], [6.47, 4.1, 8.55], [4.23, 2.35, 0.19], [1.81, 0.92, 10.94], [2.22, 9.88, 10.21], [5.23, 1.69, 5.77], [5.23, 1.34, 8.07], [0.43, 10.43, 5.0]]}}, "density": {"method": "It's an input.", "g_per_cm3": 1.87}, "pressure": {"method": "The static pressure at that density, in r²SCAN+rVV10 by our DFT code.", "known_error": "It was within 1.5 GPa of VASP's in 19 films. It depends on the quench, and isn't a prediction of a deposited film's stress.", "gpa": -3.6}, "thermal_conductivity": {"method": "Calculated by the harmonic theory of Allen and Feldman, in r²SCAN+rVV10 without spin, by our plane-wave PAW DFT code. That relaxed the cell's atoms again at its volume, to 0.003 eV/Å, and found its force constants by perturbation theory, at 500 eV and the k-point (¼, ¼, ¼). They were interpolated to 4×4×4 wavevectors. The long-ranged forces of the Born charges are left out in this cell, where the filled and empty levels at that k-point, which may be a defect's, lie within 0.5 eV, and the levels there are smeared by 0.05 eV. A mode's diffusivity sums its couplings to the others by the heat flux, and we gave that sum's delta function a Gaussian's standard deviation of 1.7 meV, which is four spacings of the lower half of the modes. The modes have Bose–Einstein statistics, and the structure is frozen at every temperature. Anharmonicity, the long free paths of sound waves, any electrons' heat and a film's interfaces are left out.", "known_error": "It failed its check, and can read far too low. For 17 films of silicon nitride, silicon and carbon at room temperature, it gave a median 0.7 of the measured value, and 0.4 to 1.0 for eight in ten. It told them apart no better than one constant does. Hydrogenated silicon came out at a third of the measured value, and a bulk diamond-like carbon at under a tenth. Three carbon films read 0.8 to 1.5 at room temperature, and 0.4 to 0.9 at 100 K.", "at_300_k_w_per_m_k": 0.676, "along_x_y_and_z_at_300_k_w_per_m_k": [0.758, 0.488, 0.783], "by_temperature_w_per_m_k": {"100 K": 0.32, "150 K": 0.463, "200 K": 0.562, "250 K": 0.629, "300 K": 0.676, "400 K": 0.734, "500 K": 0.766, "600 K": 0.786}}, "run_times": ["r²SCAN+rVV10 relaxation, perturbation theory and Allen–Feldman sums in our DFT code (107 atoms): 435 s on 16 vCPUs (AMD EPYC)."]}